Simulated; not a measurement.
{"formula": "Ba2FeTiO6", "space_group": "Fm-3m", "property": "relaxed structure and formation energy", "method": {"name": "r²SCAN+U (U = 2.5 eV on Fe and 1.4 eV on Ti)", "program": "dft", "known_error": "On oxides and halides with a U in our tests, it missed measured formation enthalpies by 0.03 eV per atom and volumes by 1% on average. Its competing phases and elements may have used any of our builds. Put on one zero, their energies agreed within 0.13 meV per atom in nine of ten, but about one magnetic run in fifty ended in another state."}, "notes": ["A learned potential took the relaxation's first steps, and DFT finished it. No distortion of lower symmetry was looked for, except any that an order of spins or orbitals brings, so the crystal may be unstable against one.", "The hull is built from a list of measured and predicted phases of these elements, in the same method. Most of those were relaxed by a learned potential and then loosely by DFT, which in a few left the potential's cell as it was.", "The energies of the metals with a U, and of O₂, F₂ and Cl₂, each have a shift that is fitted to measured formation enthalpies.", "The formation energy is relative to bcc Ba, Fe's fitted energy, Ti's fitted energy and O₂'s fitted energy.", "In our tests on oxides, the gap in r²SCAN with a U missed measured ones by 0.5 eV on average, and was about as often too wide as too narrow.", "r²SCAN+U can choose the wrong magnetic order, or give one to a crystal that really has none."], "caution": "Some of these results are doubtful; see the notes after them.", "values": {"formation_energy_eV_per_atom": -2.763, "energy_above_hull_meV_per_atom": 53, "band_gap_eV": 0.66, "gap_is_direct": false, "least_direct_gap_eV": 0.85, "density_g_per_cm3": 6.21, "volume_Å3_per_atom": 12.69, "magnetic_order": "ferromagnetic", "kind_of_order_is_decided_in_this_method": false, "net_moment_μB_per_formula_unit": 4.0, "dimensions_of_bonding": 3, "is_polar": false, "nearest_neighbours_Å": {"Fe–O": 1.99, "Ti–O": 2.0, "Ba–O": 2.82}, "neighbours": {"Ba": "12 O at 2.82 Å [BaO₁₂ cuboctahedron]", "Fe": "6 O at 1.99 Å [FeO₆ octahedron]", "Ti": "6 O at 2.00 Å [TiO₆ octahedron]", "O": "1 Fe at 1.99 Å, 1 Ti at 2.00 Å (Fe–O–Ti 180°) and 4 Ba at 2.82 Å"}, "shortest_distances_of_other_pairs_Å": {"Ba–Fe": 3.45, "Ba–Ti": 3.45, "Ba–Ba": 3.99, "Fe–Ti": 3.99}, "lowest_mixture_of_other_formulas": [{"formula": "BaFeO3", "space_group": "R3m", "share_of_atoms": 0.5, "formation_energy_eV_per_atom": -2.208}, {"formula": "BaTiO3", "space_group": "R3m", "share_of_atoms": 0.5, "formation_energy_eV_per_atom": -3.412, "structure_is_from": "the Materials Project"}], "energy_above_that_mixture_meV_per_atom": 46}, "structure": {"cell": {"a": 7.977}, "sites": [["Ba", "8c", 0.25, 0.25, 0.25], ["Fe", "4a", 0, 0, 0], ["Ti", "4b", 0.5, 0.5, 0.5], ["O", "24e", 0.249, 0, 0]], "relaxed_in": "r²SCAN+U (U = 2.5 eV on Fe and 1.4 eV on Ti)", "before_relaxation": {"source": "a calculated one from the Alexandria database", "space_group": "Fm-3m", "cell": {"a": 8.115}, "sites": [["Ba", "8c", 0.25, 0.25, 0.25], ["Fe", "4a", 0, 0, 0], ["Ti", "4b", 0.5, 0.5, 0.5], ["O", "24e", 0.2538, 0, 0]]}}, "notes_on_the_results": {"notes": ["Through its 12 O, Ba shares faces with 6 Ba, 4 Fe and 4 Ti, and corners with 12 Ba. Through its 6 O, Fe shares faces with 8 Ba, and corners with 6 Ti. Through its 6 O, Ti shares faces with 8 Ba, and corners with 6 Fe.", "The crystal lies 53 meV per atom above another structure of this formula, one from our own calculations in space group R3m. That structure has a formation energy of −2.817 eV per atom and 13.4 Å³ per atom, and is listed with 20 atoms in its primitive cell. On its own mesh of k-points, that structure's gap is 1.6 eV in r²SCAN+U (a full calculation may find another magnetic order, and a gap that differs by about 1 eV).", "The magnetic order is undecided, since an order that lay near or below parallel spins in rougher runs has no final run on this structure.", "A distortion to a lower symmetry shifts atoms by up to 0.08 Å, which is averaged out in the structure that is given. Before that averaging, half of Fe has 6 O at 1.92 Å and half has 6 O at 2.05 Å.", "Occupations of the d shells' natural orbitals, out of 1 for each spin, with U = 2.5 eV on Fe and 1.4 eV on Ti: half of Fe, majority 0.99 × 3, 0.75 × 2 and minority 0.38 × 2, 0.21 × 3; half of Fe, majority 1.00 × 3, 0.98 × 2 and minority 0.24 × 2, 0.11 × 3; Ti, majority 0.30 × 2, 0.19 × 3 and minority 0.27 × 2, 0.19 × 3.", "The band gap runs from the top of the valence bands in the minority spin to the bottom of the conduction bands in the other. Its gap is called direct or indirect in the zone of the magnetic cell, which is twice as large as the crystal's primitive cell and folds its bands."]}, "run_times": {"relaxation_and_ground_state": ["The learned potential PET-OMat, first guess at the structure, which DFT may not use (10 atoms): 11 s on 4 vCPUs (AMD EPYC).", "r²SCAN+U single point, 15 runs: from 10 s (10 atoms, 4×4×4 k-mesh, spin-polarised) to 64 s (20 atoms, 108 k-points, spin-polarised, light settings) on 4 vCPUs (Intel Xeon), summing to 5.9 min.", "r²SCAN+U single point, 2 runs (20 atoms, spin-polarised): 14 s (196 k-points) and 37 s (512 k-points) on 16 vCPUs (Intel Xeon).", "r²SCAN+U search for the lowest filling of the orbitals (10 atoms, 3×3×3 k-mesh, spin-polarised, light settings): 8 s on 4 vCPUs (Intel Xeon).", "r²SCAN+U relaxation, 4 runs (spin-polarised): from 14 s (10 atoms, 7×7×7 k-mesh, 5 steps) to 60 s (20 atoms, 196 k-points, 10 steps) on 16 vCPUs (Intel Xeon), summing to 2.0 min.", "r²SCAN+U single point with band energies, 2 runs (20 atoms, 196 k-points, spin-polarised): 13 s (bands at 15 k-points) and 71 s (bands at 69 k-points) on 16 vCPUs.", "Together these used 94 vCPU-minutes."]}}